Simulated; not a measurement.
{"formula": "Sc3IrC4", "space_group": "Immm", "property": "electric field gradients and quadrupole couplings", "method": {"name": "r²SCAN", "program": "dft", "known_error": "These runs use's own PAW data, which differ from the ground state's."}, "notes": ["The gradients are for atoms at rest. Vzz is the tensor's principal value of largest size. A coupling is the size of eQVzz/h, for the isotope's tabulated quadrupole moment Q (Stone, IAEA, INDC(NDS)-0833, 2021). A site's number counts its element's sites in the structure's order.", "Spin–orbit coupling is left out, which can move the gradients at and beside Ir. In our tests it moved some heavy elements' by next to nothing, and Bi's in Bi₂Se₃ by over half.", "The remaining notes are on the crystal's structure and ground state.", "A measured crystal that otherwise matches it is reported with a distortion to a lower symmetry, which the calculated one lacks."], "caution": "Some of these results are doubtful; see the notes after them.", "values": {"sites": {"Sc1": {"Vzz_1e21_V_per_m2": -3.71, "asymmetry": 0.83, "isotope": "45Sc", "quadrupole_coupling_size_MHz": 19.7, "highest_NQR_line_MHz": 3.92}, "Sc2": {"Vzz_1e21_V_per_m2": -2.55, "asymmetry": 0.74, "isotope": "45Sc", "quadrupole_coupling_size_MHz": 13.6, "highest_NQR_line_MHz": 2.74}, "Ir": {"Vzz_1e21_V_per_m2": 23.5, "asymmetry": 0.2, "Vzz_axis": "along a", "isotope": "191Ir", "quadrupole_coupling_size_MHz": 464, "highest_NQR_line_MHz": 233}, "C": {"Vzz_1e21_V_per_m2": 1.78, "asymmetry": 0.89}}}, "structure": {"cell": {"a": 3.447, "b": 4.432, "c": 12.188}, "sites": [["Sc", "2a", 0, 0, 0], ["Sc", "4j", 0.5, 0, 0.3094], ["Ir", "2c", 0.5, 0.5, 0], ["C", "8l", 0, 0.3364, 0.3722]], "relaxed_in": "r²SCAN", "starting_structure": "a calculated one from the Materials Project"}, "ground_state": {"method": "r²SCAN", "program": "dft", "energy_above_hull_meV_per_atom": 0, "magnetic_order": "none"}, "notes_on_the_results": {"notes": ["By Löwdin's projections in the DFT code, Ir's d orbitals hold 7.75 electrons, and dxy + dx²−y² − (dxz + dyz)/2 − dz² is −0.31, with z along the axis of Vzz. These counts move charge from anions to cations, so they compare only between sites with like neighbours, and to about 0.03 electron. A positive imbalance makes Vzz more positive, but uneven p orbitals, which aren't counted, often outweigh it.", "The gradient at Ir is less sure than the known error says.", "At Sc1, Sc2 and C, a coarser mesh of k-points may change the gradient by up to a quarter, or by 0.04 × 10²¹ V/m² where it is small.", "Where the asymmetry is near 1, Vzz's sign and axis say little."]}, "run_times": {"this_property": ["r²SCAN single point with electric field gradients (8 atoms, 4,608 k-points): 72 s on 4 vCPUs (Intel Xeon).", "r²SCAN single point with electric field gradients on a coarser k-mesh as a check (8 atoms, 1,944 k-points): 22 s on 4 vCPUs (Intel Xeon).", "r²SCAN single point (8 atoms, 960 k-points): 23 s on 4 vCPUs (Intel Xeon).", "Together these used 7.8 vCPU-minutes."]}}